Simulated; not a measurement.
{"formula": "Sc5Co4Al", "space_group": "P4/mmm", "property": "magnetic ground state among collinear orders", "method": {"name": "r²SCAN", "program": "dft", "known_error": "On metals of V to Ni other than oxides and halides in our tests, it told rightly whether a magnet has a net moment or is an antiferromagnet in 82 of 96, made strong magnets' net moments 14% too large on average, and gave moments to 13 of 22 that have no magnetic order. Its competing phases and elements may have used any of our builds. Put on one zero, their energies agreed within 0.13 meV per atom in nine of ten, but about one magnetic run in fifty ended in another state."}, "notes": ["The moments are spins alone, and a site's is that within a sphere whose radius is about 0.4 of its atom's shortest bond.", "A label such as Sc1 counts that element's sites, in the structure's order.", "r²SCAN puts the magnetic metals Cr, Fe and Co too low in energy beside many of their compounds, so one that has been made can seem unstable, most of all where that element is among its competing phases.", "Plain r²SCAN's moments in the antiferromagnetic metals that we tested were about right where the measured ones are large, but 1 to 2 μB too high where those are about 2 μB or less. Plain r²SCAN also gives moments, small or large, to many metals that have no magnetic order."], "caution": "Some of these results are doubtful; see the notes after them.", "values": {"magnetic_order": "antiferromagnetic", "kind_of_order_is_decided_in_this_method": false, "net_moment_μB_per_formula_unit": 0.0, "site_moments_μB": {"Sc1": [0.41, -0.41], "Sc2": [0.37, -0.37], "Sc3": [0.17, -0.17], "Co1": [1.19, -1.19], "Co2": [1.28, -1.28]}, "list_of_orders": [{"order": "the ground state's order (spins opposed in none of the Co1–Co1 pairs at 3.15 Å, none of the Co1–Co2 pairs at 3.20 Å and all of the Co2–Co2 pairs at 6.75 Å)", "energy_meV_per_magnetic_atom": -2.1}, {"order": "parallel spins", "energy_meV_per_magnetic_atom": 0}, {"order": "spins opposed in all of the Co1–Co1 pairs at 3.15 Å, none of the Co1–Co2 pairs at 3.20 Å and all of the Co2–Co2 pairs at 6.75 Å", "energy_meV_per_magnetic_atom": 5.0}]}, "structure": {"cell": {"a": 3.18, "c": 16.199}, "sites": [["Sc", "1a", 0, 0, 0], ["Sc", "2g", 0, 0, 0.1919], ["Sc", "2g", 0, 0, 0.382], ["Co", "2h", 0.5, 0.5, 0.0971], ["Co", "2h", 0.5, 0.5, 0.2935], ["Al", "1d", 0.5, 0.5, 0.5]], "relaxed_in": "r²SCAN", "starting_structure": "a calculated one from the Alexandria database"}, "ground_state": {"method": "r²SCAN", "program": "dft", "energy_above_hull_meV_per_atom": 4}, "notes_on_the_results": {"notes": ["By their coarse meshes of k-points, the list's energies can be several meV off.", "The magnetic order is undecided, since the lowest states are too close to rank with confidence. One of them has a net moment of 1.6 μB per formula unit, and the values are for another. Spins are parallel out to 6.36 Å, and opposed in all of the Co2–Co2 pairs at 6.69 Å and in none of the Co1–Co2 pairs at 7.08 Å.", "This is the lowest state found from 29 collinear starts. The list's distances and energies, per Co, are from rougher runs with fewer k-points, on the structure relaxed from parallel spins. With the two compared states relaxed and with the full k-points, this state lies 2.9 meV per Co below parallel spins. The list leaves out further states, from +12.7 up."]}}